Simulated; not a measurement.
{"formula": "ZrTiSe3", "space_group": "C2/m", "property": "electric field gradients and quadrupole couplings", "method": {"name": "r²SCAN", "program": "dft", "known_error": "In our tests on 74 crystals, none a known magnet or with a U, 83 quadrupole couplings lay typically 10% from the measured ones, but small ones can be far off, and in four salts with nearly degenerate d orbitals Fe's Mössbauer splittings were mostly 1.6 to 3 times too large."}, "notes": ["The gradients are for atoms at rest. Vzz is the tensor's principal value of largest size. A coupling is the size of eQVzz/h, for the isotope's tabulated quadrupole moment Q (Stone, IAEA, INDC(NDS)-0833, 2021). A site's number counts its element's sites in the structure's order.", "The gradients are those of the magnetic state, whose order, uneven filling of the orbitals or slight distortion can give a site a gradient or an asymmetry that the structure's symmetry forbids. Where it makes a site's atoms differ, the largest is given. An NQR line leaves out the hyperfine field of that order, which would split it.", "The remaining notes are on the crystal's structure and ground state.", "Without a U, r²SCAN can turn an insulating sulfide or selenide with moments into a metal, as r²SCAN did GaV₄S₈ in our tests, though most such metals had no gap in HSE06 either.", "r²SCAN can give a metal moments that are too large, or that the real one lacks, and can choose the wrong order."], "caution": "Some of these results are doubtful; see the notes after them.", "values": {"sites": {"Zr": {"Vzz_1e21_V_per_m2": 2.07, "asymmetry": 0.71, "isotope": "91Zr", "quadrupole_coupling_size_MHz": 8.81, "highest_NQR_line_MHz": 2.45}, "Ti": {"Vzz_1e21_V_per_m2": 2.1, "asymmetry": 0.71, "Vzz_axis": "along b", "isotope": "49Ti", "quadrupole_coupling_size_MHz": 12.5, "highest_NQR_line_MHz": 2.54}, "Se1": {"Vzz_1e21_V_per_m2": -8.78, "asymmetry": 0.03}, "Se2": {"Vzz_1e21_V_per_m2": 1.45, "asymmetry": 0.38}}}, "structure": {"cell": {"a": 6.501, "b": 11.341, "c": 6.45, "beta": 110}, "sites": [["Zr", "4g", 0, 0.1634, 0], ["Ti", "4h", 0, 0.3326, 0.5], ["Se", "4i", 0.2615, 0, 0.2549], ["Se", "8j", 0.2476, 0.1646, 0.7416]], "relaxed_in": "r²SCAN", "starting_structure": "a calculated one from the Alexandria database"}, "ground_state": {"method": "r²SCAN", "program": "dft", "energy_above_hull_meV_per_atom": 70, "magnetic_order": "antiferromagnetic"}, "notes_on_the_results": {"notes": ["At Zr, Se1 and Se2, a coarser mesh of k-points may change the gradient by up to a quarter, or by 0.04 × 10²¹ V/m² where it is small."]}, "run_times": {"this_property": ["r²SCAN single point with electric field gradients, 2 runs (10 atoms, spin-polarised): 3.5 min (840 k-points) and 14 min (13×13×13 k-mesh) on 16 vCPUs (Intel Xeon)."]}}